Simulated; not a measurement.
{"formula": "AgCN4H4", "space_group": "P-1", "property": "electric field gradients and quadrupole couplings", "method": {"name": "r²SCAN+rVV10", "program": "dft", "known_error": "In our tests on 74 crystals, 83 quadrupole couplings of various elements lay typically 10% from the measured ones, and within 25% four times in five, though small ones can be far off."}, "notes": ["The gradients are for atoms at rest. Vzz is the tensor's principal value of largest size. A coupling is the size of eQVzz/h, for the isotope's tabulated quadrupole moment Q (Stone, IAEA, INDC(NDS)-0833, 2021). A site's number counts its element's sites in the structure's order.", "Our tests had no ²H, and no ¹⁴N in a molecule. Where water or a CH₃, NH₃ or NH₄ group turns, a measured coupling is an average, and can be far smaller.", "The remaining notes are on the crystal's structure and ground state.", "r²SCAN makes azides too stable beside N₂. So an azide can seem stable though the real one would release energy by giving off N₂.", "The gap in r²SCAN+rVV10 is typically 20 to 30% too narrow, by our tests."], "caution": "The crystal's structure or ground state is in some doubt; see the notes after the results.", "values": {"sites": {"Ag": {"Vzz_1e21_V_per_m2": -14.8, "asymmetry": 0.59}, "C": {"Vzz_1e21_V_per_m2": 2.5, "asymmetry": 0.37}, "N1": {"Vzz_1e21_V_per_m2": -6.2, "asymmetry": 0.42, "Vzz_axis": "at 64° to the line to its nearest atom, an H", "isotope": "14N", "quadrupole_coupling_size_MHz": 3.07, "highest_NQR_line_MHz": 2.62}, "N2": {"Vzz_1e21_V_per_m2": 5.18, "asymmetry": 0.14, "Vzz_axis": "towards a neighbouring N", "isotope": "14N", "quadrupole_coupling_size_MHz": 2.56, "highest_NQR_line_MHz": 2.01}, "N3": {"Vzz_1e21_V_per_m2": 3.17, "asymmetry": 0.23, "Vzz_axis": "towards a neighbouring N", "isotope": "14N", "quadrupole_coupling_size_MHz": 1.57, "highest_NQR_line_MHz": 1.27}, "N4": {"Vzz_1e21_V_per_m2": -0.79, "asymmetry": 0.32, "Vzz_axis": "towards a neighbouring N", "isotope": "14N", "quadrupole_coupling_size_MHz": 0.392, "highest_NQR_line_MHz": 0.325}, "H1": {"Vzz_1e21_V_per_m2": 3.23, "asymmetry": 0.11, "isotope": "2H", "quadrupole_coupling_size_MHz": 0.223, "highest_NQR_line_MHz": 0.174}, "H2": {"Vzz_1e21_V_per_m2": 3.45, "asymmetry": 0.12, "isotope": "2H", "quadrupole_coupling_size_MHz": 0.238, "highest_NQR_line_MHz": 0.186}, "H3": {"Vzz_1e21_V_per_m2": 2.6, "asymmetry": 0.06, "isotope": "2H", "quadrupole_coupling_size_MHz": 0.18, "highest_NQR_line_MHz": 0.138}, "H4": {"Vzz_1e21_V_per_m2": 2.66, "asymmetry": 0.04, "isotope": "2H", "quadrupole_coupling_size_MHz": 0.184, "highest_NQR_line_MHz": 0.139}}}, "structure": {"cell": {"a": 5.626, "b": 5.937, "c": 6.31, "alpha": 67.57, "beta": 73.72, "gamma": 86.89}, "sites": [["Ag", "2i", 0.0712, 0.0669, 0.2413], ["C", "2i", 0.3853, 0.5728, -0.0003], ["N", "2i", 0.1774, 0.4392, 0.2069], ["N", "2i", 0.2057, 0.1759, 0.7732], ["N", "2i", 0.3639, 0.788, 0.4105], ["N", "2i", 0.4222, 0.1913, 0.679], ["H", "2i", 0.0248, 0.5406, 0.2036], ["H", "2i", 0.2163, 0.4263, 0.3593], ["H", "2i", 0.3322, 0.6063, 0.8366], ["H", "2i", 0.4268, 0.7516, -0.0008]], "relaxed_in": "r²SCAN+rVV10", "starting_structure": "a measured one from the Crystallography Open Database"}, "ground_state": {"method": "r²SCAN+rVV10", "program": "dft", "energy_above_hull_meV_per_atom": 302, "magnetic_order": "none"}, "notes_on_the_results": {"notes": ["By Löwdin's projections, N1's p orbital along the axis of Vzz holds 1.67 electrons, and the two across it 1.28 each on average; N2's p orbital along the axis of Vzz holds 1.18 electrons, and the two across it 1.39 each on average; N3's p orbital along the axis of Vzz holds 1.21 electrons, and the two across it 1.31 each on average. These counts move charge from anions to cations, so they compare only between sites with like neighbours, and to about 0.03 electron. In our tests such counts followed large changes of a gradient, but not always those of about 10%.", "The remaining notes are on the crystal's structure and ground state.", "Its volume ends 10% smaller than in the measured structure from which it began."]}, "run_times": {"this_property": ["r²SCAN+rVV10 single point with electric field gradients (20 atoms, 240 k-points): 11 s on 16 vCPUs (AMD EPYC).", "r²SCAN+rVV10 single point (20 atoms, 240 k-points): 15 s on 16 vCPUs (AMD EPYC).", "Together these used 6.9 vCPU-minutes."]}}